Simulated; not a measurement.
{"formula": "Cs3AmSb2O6", "space_group": "P-3m1", "property": "magnetic ordering temperature, exchange couplings and magnons", "method": {"name": "r²SCAN fit to collinear orders' energies, with a classical Monte Carlo", "program": "The DFT code and UppASD 6.0.2", "known_error": "Our tests had too few crystals with such spins to give its error."}, "notes": ["These values belong to the calculated collinear order, which may well not be the real one, and another order would have others.", "The couplings are from the energies of collinear orders, with the relaxed crystal held. 6 runs were made, in cells of up to 24 atoms. The k-meshes have 36 to 50 points.", "The Curie–Weiss temperature is much rougher than an ordering temperature, and can have the wrong sign where couplings compete.", "With the same couplings, quantum spins S would have mean-field and Curie–Weiss temperatures (S + 1)/S times as large as these classical ones.", "The remaining notes are on the crystal's structure and ground state.", "Nearly all the compounds of Am from which the hull is built are copies of like elements' compounds, so a missing competing phase is likelier than usual.", "A partly filled 5f shell has several states in r²SCAN, and a calculation can end in one that is up to 0.1 eV per atom above the lowest, with another gap and another ranking of the magnetic orders. In our tests against measurement, r²SCAN bound trivalent americium too weakly, by about 0.8 eV for each Am atom, and tetravalent by 0.4. So it can make americium divalent where it really isn't.", "The ground state's moments on americium are the spins alone, without the orbital moments that spin–orbit coupling brings. In trivalent americium, the usual kind, the orbital moment cancels the spin, so americium may really have no moment.", "r²SCAN puts the filled 5f levels of americium too high and the empty ones too low, so the real gap may be much wider than r²SCAN's, as it was by 1.5 to 2 eV in our tests of three dioxides.", "The ground state's two gaps alone don't show whether spin–orbit coupling has inverted the bands.", "With spin–orbit coupling a gap in r²SCAN is usually too narrow, unless the bands are inverted, so it needn't be nearer the real one than the gap without.", "r²SCAN can choose the wrong magnetic order, or give one to a crystal that really has none."], "caution": "Some of these results are doubtful; see the notes after them.", "values": {"curie_temperature_K": null}, "structure": {"cell": {"a": 6.358, "c": 7.9}, "sites": [["Cs", "1a", 0, 0, 0], ["Cs", "2d", "1/3", "2/3", 0.3286], ["Am", "1b", 0, 0, 0.5], ["Sb", "2d", "1/3", "2/3", 0.7849], ["O", "6i", 0.1765, 0.8235, 0.6717]], "relaxed_in": "r²SCAN", "starting_structure": "a guess, made by putting other elements into another crystal's structure, with its cell estimated from like compounds, by learned potentials and a fit to DFT's volumes"}, "ground_state": {"method": "r²SCAN", "program": "dft", "energy_above_hull_meV_per_atom": 0, "magnetic_order": "ferromagnetic", "kind_of_order_is_decided_in_this_method": false}, "notes_on_the_results": {"notes": ["Because of the f moments of Am, none of the figures below is given as a value.", "They are fitted to E = −Σ J e·e over pairs of unit vectors, so a positive J favours parallel spins. There are 2 couplings, out to 7.9 Å, which take in those of longer bonds. Of the couplings, 1 is too small to tell from none, and taken as none. The fit misses the energies by 0.04 meV per spin, where those energies span 2.0 meV per spin. So large a misfit could hide weak couplings that matter, so the results are rough. The spins are Am 6.0 μB, by the orders' net moments. Spin–orbit coupling is left out, and the functional describes the f moments of Am badly, so what follows may be far from the truth.", "The chief couplings in meV, each with the first atom's number of such neighbours: Am–Am +0.49 (6 at 6.36 Å).", "All of one atom's couplings add up to: Am +2.92 meV.", "In the model this order is stable against every small turn, so no spiral, canting or other order lies lower.", "In a classical Monte Carlo (UppASD) it orders at 5.4 K, against 11 K in mean field. In one direction its order has next to no stiffness, since its layers or chains are hardly coupled or since couplings cancel, and a lone layer or chain of such spins never quite orders. So the Monte Carlo's figure is only an estimate: the temperature at which the order spreads across the finite sample that was simulated, or across one of its layers. Whether and where the real crystal orders would depend on its anisotropy and on quantum fluctuations, which are left out. The Curie–Weiss temperature is +11 K for these classical spins.", "Magnons, by UppASD's linear spin-wave theory without anisotropy: their band is 1.5 meV wide, and some spins twist almost freely, at least in one direction, so no stiffness is given for the long waves.", "The remaining notes are on the crystal's structure and ground state.", "The magnetic order is undecided, since the lowest states are too close to rank with confidence.", "The gap depends on the order: in r²SCAN and on the same k-points, another state, with opposed spins and no net moment, has a gap that is 0.05 eV wider."]}, "run_times": {"this_property": ["r²SCAN single point, 6 runs (24 atoms, spin-polarised): from 26 s (50 k-points) to 92 s (45 k-points) on 16 vCPUs (Intel Xeon), summing to 5.7 min.", "UppASD, classical Heisenberg Monte Carlo temperature scan with the model's ground state and spin waves (1 spin and 3 couplings per cell, supercells of some thousands of spins): 51 s on 16 vCPUs (AMD EPYC).", "Together these used 1.7 vCPU-hours."]}}